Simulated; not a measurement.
{"formula": "V2RuRh", "space_group": "Amm2", "property": "Mössbauer parameters", "of": {"nucleus": "99Ru"}, "method": {"name": "r²SCAN", "program": "dft", "known_error": "In our tests its isomer shifts missed 11 measured ones by 0.06 mm/s on average, of a range of 1.9."}, "notes": ["The parameters are for atoms at rest. Velocities are for the γ ray of 89.4 keV. The coupling is eQVzz, for the excited level's tabulated quadrupole moment Q of +231 mb (Stone, IAEA, INDC(NDS)-0833, 2021).", "The hyperfine field rests on the calculated magnetic order, leaves out its orbital and dipolar parts, which can be as large, and isn't given as a value. In our tests on two oxides, with parallel spins, it was 0.9 and 2.9 times the measured one.", "The isomer shift is against Ru metal, from the density at the nucleus by a straight line that is fitted to the measured shifts of 11 sites. Four of those are complex ions, which we calculated in salts of our own choice. We haven't compared this nucleus's calculated couplings with measured ones.", "The gradients are those of the magnetic state, whose order, uneven filling of the orbitals or slight distortion can give a site a gradient or an asymmetry that the structure's symmetry forbids.", "Where the asymmetry is near 1, the signs and Vzz's axis say little.", "The remaining notes are on the crystal's structure and ground state.", "r²SCAN can give a metal moments that are too large, or that the real one lacks, and can choose the wrong order."], "values": {"sites": {"Ru": {"isomer_shift_mm_per_s": 0.07, "quadrupole_coupling_mm_per_s": 0.14, "Vzz_1e21_V_per_m2": 1.81, "asymmetry": 0.98, "contact_hyperfine_field_T": null}}}, "structure": {"cell": {"a": 4.078, "b": 6.711, "c": 7.872}, "sites": [["V", "2a", 0, 0, 0], ["V", "2a", 0, 0, 0.4404], ["V", "2b", 0.5, 0, 0.1951], ["V", "2b", 0.5, 0, 0.758], ["Ru", "4d", 0, 0.2228, 0.7236], ["Rh", "4e", 0.5, 0.2176, 0.4756]], "relaxed_in": "r²SCAN", "starting_structure": "a calculated one from the Open Quantum Materials Database"}, "ground_state": {"method": "r²SCAN", "program": "dft", "energy_above_hull_meV_per_atom": 22, "magnetic_order": "ferrimagnetic"}, "notes_on_the_results": {"notes": ["At Ru the asymmetry is so near 1 that the quadrupole coupling and Vzz have no sign.", "At Ru the calculation gives a contact hyperfine field of +1.7 T, counted as positive along the crystal's net spin moment.", "By Löwdin's projections, Ru's d orbitals hold 7.38 electrons, and dxy + dx²−y² − (dxz + dyz)/2 − dz² is −0.07, with z along the axis of Vzz. These counts move charge from anions to cations, so they compare only between sites with like neighbours, and to about 0.03 electron. A positive imbalance makes Vzz more positive, but uneven p orbitals, which aren't counted, often outweigh it."]}, "run_times": {"this_property": ["r²SCAN single point with electric field gradients, 2 runs (8 atoms, spin-polarised): 2.1 min (1,728 k-points) and 4.3 min (3,840 k-points) on 16 vCPUs (AMD EPYC).", "r²SCAN single point (8 atoms, 768 k-points, spin-polarised): 69 s on 16 vCPUs (AMD EPYC).", "Together these used 2.0 vCPU-hours."]}}